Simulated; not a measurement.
{"material": "amorphous Ag₂₃Sb₂₃Se₂₇Te₂₇", "family": "infrared chalcogenide glasses", "design": {"base": "Se", "second": "Te", "second_percent": 27, "third": "Sb", "third_percent": 23, "fourth": "Ag", "fourth_percent": 23}, "nominal_atomic_percent": {"Ag": 23.0, "Sb": 23.0, "Se": 27.0, "Te": 27.0}, "method": "One cell of this glass, which learned potentials quenched from the melt and DFT then relaxed. One cell's values scatter about the glass's. The melts were cooled under a load, which was chosen to bring six trial glasses near their measured densities. So fast a quench leaves more disorder than a real glass has, and the composition may really crystallise or unmix. VASP then calculated the cells in r²SCAN+rVV10 at one k-point, without spin. A cell counts as relaxed if no force is over 0.15 eV/Å. A learned potential proposes how the ions follow a strain or a field, and directions in which it slides are pinned. That can leave one cell's modulus a fifth too high. The moduli are Voigt's averages, an upper bound. Neighbours are counted within 0.4 Å of the sum of their covalent radii but not across four-membered rings, and their means are over the atoms. The mean bond length averages each kind of bond's median. The formation energy is from the elements' crystals and molecules, whose runs had their own cutoff and k-meshes, with no correction. The electrons' responses are plain r²SCAN's. The spectrum is of independent electrons on a finer mesh, with the empty bands raised by HSE06's shift. Tauc's line is fitted where α is 100,000 to 400,000 per cm. The index is at 1550 nm, from that spectrum alone. The index leaves out the defects' absorption, below the Tauc gap or under 0.25 eV in r²SCAN. A nearly gapless cell's index can be a fifth from the others'.", "check_against_measurements": {"summary": "Against measurements on chalcogenide films and glasses, this method's mean error, and its root-mean-square error in a change, were: density 3% low and 4% (32 cases, and 1 with no value); Young's modulus 14% low and 20% (32 cases); index 7% high and 11% (18 cases); dielectric constant κ 4% high and 24% (8 cases, and 2 with no value); Tauc gap 22% low and 29% (27 cases). Over amorphous materials of all sorts, they were 1% high and 2% for 50 bond lengths, and 1% high and 13% for 53 coordination numbers. Between like materials the Tauc gap did no better than predicting no change. There were too few cases to judge dielectric constant κ. No formation energy or thermal conductivity was compared.", "properties": {"density": {"bar": "met", "least_change_taken_as_resolved": "10%"}, "Young's modulus": {"bar": "missed, with an error in a change of 20%, against a bar of 13% and 44% for predicting no change", "least_change_taken_as_resolved": "22%"}, "refractive index": {"bar": "missed, with an error in a change of 11%, against a bar of 3.5% and 22% for predicting no change", "least_change_taken_as_resolved": "13%"}, "mean bond length": {"bar": "missed, with an error in a change of 2.7% among films, against a bar of 2% and 22% for predicting no change", "least_change_taken_as_resolved": "4%"}, "mean coordination number": {"bar": "missed, with an error in a change of 13% (15% among films), against a bar of 10% and 69% for predicting no change", "least_change_taken_as_resolved": "17%"}}, "failed": {"Tauc gap, between like materials": "an error in a change of 29%, against a bar of 9% and 24% for predicting no change"}}, "atoms_in_the_cell": {"Ag": 23, "Sb": 23, "Se": 27, "Te": 27}, "density_g_per_cm3": 6.341, "youngs_modulus_gpa": 28.554, "mean_coordination": 3.74, "mean_bond_length_angstrom": 2.793, "formation_energy_ev_per_atom": -0.068, "bulk_modulus_gpa": 27.14, "shear_modulus_gpa": 10.778, "failures": [], "structure_from_the_learned_potential": {"cubic_cell_side_angstrom": 14.018, "positions_angstrom": {"Ag": [[5.056, 0.381, 6.237], [0.097, 1.246, 3.974], [3.523, 12.159, 5.111], [11.616, 9.754, 6.933], [11.549, 4.603, 11.437], [12.68, 10.208, 12.74], [3.124, 4.214, 11.576], [13.93, 1.181, 10.227], [4.774, 0.582, 10.366], [11.555, 1.87, 5.439], [10.467, 12.383, 12.807], [6.019, 3.711, 12.221], [0.678, 9.648, 10.483], [1.5, 10.364, 13.061], [6.945, 10.581, 10.101], [12.958, 12.895, 14.008], [7.594, 7.206, 11.076], [2.035, 10.621, 1.805], [2.573, 1.788, 7.221], [0.454, 6.568, 7.03], [10.502, 11.288, 4.744], [7.396, 11.808, 7.341], [7.138, 10.692, 12.95]], "Sb": [[8.802, 5.137, 5.511], [13.53, 3.571, 13.553], [4.863, 12.576, 2.006], [11.789, 0.874, 2.33], [3.216, 6.431, 1.955], [8.243, 0.6, 4.24], [9.518, 5.291, 9.254], [3.557, 7.815, 9.193], [5.125, 7.539, 5.855], [8.41, 1.736, 7.838], [2.153, 13.58, 12.865], [10.123, 12.84, 8.783], [7.652, 0.512, 13.393], [10.036, 6.866, 2.512], [12.585, 10.762, 1.97], [0.839, 5.899, 10.226], [13.468, 13.74, 7.515], [5.507, 4.406, 8.492], [7.0, 5.222, 1.685], [2.246, 4.324, 4.942], [4.158, 1.341, 1.702], [3.461, 11.494, 7.881], [12.886, 4.822, 3.566]], "Se": [[0.826, 6.512, 4.292], [5.337, 5.889, 10.666], [8.33, 4.013, 13.705], [7.661, 3.317, 9.857], [11.06, 6.785, 4.903], [7.872, 6.479, 7.582], [0.536, 3.266, 1.984], [6.436, 13.922, 8.371], [10.411, 13.632, 6.235], [4.776, 5.616, 3.896], [4.743, 5.001, 0.389], [7.436, 7.69, 0.915], [6.023, 8.341, 13.167], [9.984, 13.06, 2.681], [1.756, 13.702, 8.696], [8.173, 12.792, 11.468], [2.886, 5.516, 7.16], [12.185, 6.047, 1.359], [2.992, 8.555, 11.531], [13.295, 3.894, 9.765], [5.189, 1.27, 12.877], [5.426, 9.468, 8.08], [10.399, 3.836, 7.132], [7.244, 12.442, 0.96], [12.415, 11.539, 8.659], [3.722, 2.749, 9.414], [1.335, 2.14, 12.364]], "Te": [[6.404, 12.357, 4.552], [8.821, 9.726, 6.431], [9.307, 9.196, 10.09], [0.103, 8.743, 0.818], [9.998, 9.678, 2.121], [3.168, 9.311, 4.6], [13.289, 10.103, 4.698], [0.029, 2.908, 6.279], [12.676, 7.703, 10.651], [1.322, 5.796, 13.051], [4.384, 9.069, 2.054], [6.666, 2.853, 5.849], [7.378, 8.566, 4.35], [11.113, 1.159, 9.999], [10.001, 9.61, 12.824], [12.024, 7.232, 7.954], [0.033, 12.291, 11.407], [10.141, 3.013, 3.25], [11.29, 1.026, 13.538], [4.508, 11.894, 10.577], [6.826, 2.042, 2.154], [1.452, 9.505, 7.781], [4.08, 11.369, 13.328], [3.072, 1.015, 4.484], [1.269, 13.304, 1.54], [9.63, 5.981, 12.702], [0.593, 12.546, 5.029]]}}, "structure_relaxed_by_dft": {"cubic_cell_side_angstrom": 14.167, "positions_angstrom": {"Ag": [[5.137, 0.383, 6.2], [0.152, 1.289, 4.202], [3.632, 12.273, 5.203], [11.791, 9.735, 6.856], [11.595, 4.862, 12.021], [12.769, 10.628, 12.599], [3.046, 4.14, 11.722], [13.615, 1.307, 10.846], [5.038, 0.658, 10.469], [11.833, 2.241, 5.52], [10.628, 12.563, 12.881], [5.952, 3.815, 12.379], [0.598, 9.72, 10.511], [1.504, 10.553, 13.007], [7.062, 10.64, 10.093], [13.263, 13.262, 13.78], [7.766, 7.312, 11.129], [1.815, 10.792, 1.653], [2.777, 1.79, 7.334], [0.414, 6.084, 7.334], [10.644, 11.529, 4.867], [7.593, 11.964, 7.473], [7.403, 10.786, 12.863]], "Sb": [[8.986, 5.242, 5.488], [13.75, 3.672, 13.976], [5.027, 12.55, 1.897], [11.816, 0.717, 2.571], [2.928, 6.392, 2.022], [8.191, 0.616, 4.363], [9.542, 5.527, 9.295], [3.591, 7.795, 9.391], [5.161, 7.671, 5.984], [8.477, 1.823, 7.879], [2.3, 13.731, 12.935], [10.376, 12.891, 8.599], [7.791, 0.539, 13.483], [10.278, 6.736, 2.182], [12.574, 11.013, 1.833], [0.548, 5.835, 10.337], [13.708, 13.79, 7.533], [5.578, 4.477, 8.598], [6.85, 5.319, 1.722], [2.46, 4.358, 5.143], [4.219, 1.206, 1.81], [3.535, 11.639, 8.013], [13.123, 4.839, 3.8]], "Se": [[0.93, 6.477, 4.577], [5.472, 5.997, 10.786], [8.241, 4.221, 13.844], [7.778, 3.377, 9.916], [11.109, 6.796, 4.88], [7.995, 6.591, 7.538], [0.617, 3.216, 2.236], [6.479, 14.052, 8.366], [11.088, 13.895, 6.245], [4.698, 5.824, 3.924], [4.605, 5.067, 0.435], [7.268, 7.888, 1.114], [6.278, 8.462, 13.23], [9.884, 13.132, 2.853], [2.052, 13.736, 8.622], [8.314, 12.937, 11.565], [3.054, 5.679, 7.363], [12.718, 6.17, 1.589], [2.817, 8.487, 11.696], [13.013, 3.906, 10.172], [5.328, 1.305, 12.998], [5.573, 9.213, 8.337], [10.446, 3.904, 7.227], [7.362, 12.498, 0.773], [12.655, 11.548, 8.594], [3.83, 2.801, 9.566], [1.273, 2.121, 12.588]], "Te": [[6.452, 12.414, 4.478], [8.942, 9.918, 6.393], [9.436, 9.316, 10.064], [14.04, 9.047, 0.483], [10.099, 9.621, 1.998], [3.097, 9.411, 4.856], [13.339, 10.344, 4.583], [0.181, 2.937, 6.624], [12.716, 7.866, 10.617], [1.344, 5.845, 13.174], [3.951, 9.137, 2.181], [6.644, 2.88, 5.961], [7.369, 8.724, 4.399], [10.969, 0.953, 10.142], [10.172, 9.709, 12.844], [12.175, 7.212, 7.908], [0.196, 12.529, 11.29], [10.278, 2.993, 3.269], [11.319, 0.956, 13.953], [4.781, 12.051, 10.662], [6.94, 1.974, 2.198], [1.61, 9.608, 7.887], [4.119, 11.344, 13.329], [3.115, 1.016, 4.505], [1.294, 13.47, 1.431], [9.7, 6.292, 13.209], [0.674, 12.676, 5.051]]}}, "run_times": ["melt and quench on the learned potential PET-MAD-S 1.6 (with VASP's single points, to correct its pressure), 6 runs (100 atoms): 4,697 to 5,477 s each on 4 vCPUs (AMD EPYC).", "r²SCAN+rVV10 relaxation in VASP, 6 runs (100 atoms): 557 to 2,729 s each on 16 vCPUs (AMD EPYC, Intel Xeon).", "r²SCAN response to a field in VASP, with no result, 3 runs: 128 to 5,590 s each on 16 vCPUs (AMD EPYC, Intel Xeon).", "r²SCAN+rVV10 elastic constants in VASP, 6 runs (100 atoms): 688 to 1,768 s each on 16 vCPUs (AMD EPYC).", "HSE06 levels in VASP, 4 runs (100 atoms): 186 to 381 s each on 16 vCPUs (AMD EPYC, Intel Xeon).", "r²SCAN optical spectrum in VASP, 4 runs (100 atoms): 557 to 901 s each on 16 vCPUs (AMD EPYC).", "r²SCAN response to a field in VASP (100 atoms): 3,643 s on 16 vCPUs (AMD EPYC).", "r²SCAN+rVV10 force constants in VASP (100 atoms): 842 s on 16 vCPUs (AMD EPYC)."]}